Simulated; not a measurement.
{"formula": "Ba3CuGa3", "space_group": "C2/m", "property": "orbital make-up of the electronic states", "method": {"name": "r²SCAN, with Löwdin's projections of the states", "program": "our DFT code", "known_error": "In our tests on 61 crystals, our DFT code and VASP agreed within 0.05 eV on a centre and 1 point on a share nine times in ten, but another choice of orbitals often changes a share by 10 to 60% of itself, and typically moves a centre by 0.1 eV, or by 0.3 for an early metal's d and 0.7 for a metal's p."}, "notes": ["Our DFT code projects the states on free atoms' orbitals, made orthogonal by Löwdin's method, and our own script averages over energy, so counts and shares are approximate.", "A shell's centre is the mean energy of the middle 80% of its filled states, over all its element's atoms, and its marks are the means around their 10% and 90% points. Its count includes its share of the bonds, so a formally empty shell has one too.", "Energies are from the Fermi level, and states are counted down to −12 eV, or −17 for Ba 5p, Ga 4s and Ga 4p. A shell may have gaps between its marks, so its centre is a mean and needn't be a level. Weight in a distant band can pull a mark far out, and the centre too.", "Densities of states are of both spins, and are converged to about 5%, except beside narrow peaks and in dips. Those at the Fermi level are averaged over about 0.1 eV, so beside a steep edge they take in its tail.", "The rest of the states lies in shells that aren't named, such as most elements' outer s, or in no orbital, as between the atoms. Most metals' empty p shells aren't projected on, so their neighbours' counts and shares take in part of that weight.", "The empty d shell of Ba is projected on for the shares, and not for the counts.", "The d shell of Ba is wide enough to take in part of the neighbours' states, so its weight at the Fermi level can be too high.", "These states are calculated without spin–orbit coupling, which would split Ba 5p."], "caution": "The crystal's structure or ground state is in some doubt; see the notes after the results.", "structure": {"cell": {"a": 12.907, "b": 4.439, "c": 16.075, "beta": 109.34}, "sites": [["Ba", "4i", 0.0161, 0, 0.3904], ["Ba", "4i", 0.109, 0, 0.9238], ["Ba", "4i", 0.247, 0, 0.2377], ["Cu", "4i", 0.2892, 0, 0.6144], ["Ga", "4i", 0.2943, 0, 0.4608], ["Ga", "4i", 0.4033, 0, 0.9177], ["Ga", "4i", 0.4514, 0, 0.7637]], "relaxed_in": "r²SCAN", "starting_structure": "a calculated one from the Alexandria database"}, "values": {"filled_shells": {"Ba 5p": {"electrons_per_atom": 5.9, "centre_eV": -14.01, "lower_mark_eV": -14.4, "upper_mark_eV": -13.8}, "Cu 3d": {"electrons_per_atom": 9.7, "centre_eV": -2.94, "lower_mark_eV": -3.3, "upper_mark_eV": -2.5}, "Ga 4s": {"electrons_per_atom": 1.5, "centre_eV": -5.67, "lower_mark_eV": -7.4, "upper_mark_eV": -2.6}, "Ga 4p": {"electrons_per_atom": 2.8, "centre_eV": -1.51, "lower_mark_eV": -6.4, "upper_mark_eV": -0.2}}, "states_at_the_fermi_level_per_eV_per_atom": 0.57, "mean_states_per_eV_per_atom_in_ranges_from_the_fermi_level": {"−1.5 to 0 eV": 0.7, "−0.3 to 0 eV": 0.71, "0 to 0.3 eV": 0.52, "0 to 1.5 eV": 0.74}, "shares_at_the_fermi_level_percent": {"Ga 4p": 49, "Ba 5d": 38, "Cu 3d": 3, "Ga 4s": 2, "the rest": 8}, "states_at_the_fermi_level_per_eV_per_atom_of_its_element": {"Ba 5d": 0.51, "Cu 3d": 0.14, "Ga 4s": 0.022, "Ga 4p": 0.65}}, "ground_state": {"method": "r²SCAN", "program": "our DFT code", "energy_above_hull_meV_per_atom": 88, "magnetic_order": "antiferromagnetic"}, "notes_on_the_results": {"notes": ["Within 1.5 eV of the Fermi level the density of states, per eV and atom and averaged over about 0.1 eV, is highest (1.07) at +1.05 eV. Within 1.5 eV of the Fermi level it is lowest (0.40) at −1.45 eV.", "The remaining notes are on the crystal's structure and ground state.", "Only some starts reach its moments, and DFT often gives such a metal moments that the real one lacks, so this one's may not be real."]}, "run_times": {"this_property": ["Our DFT code, r²SCAN single point with density of states, 4 runs (28 atoms, 90 k-points, 400-point k-mesh for the density of states, spin-polarised): 6.4 to 15 min each on 16 vCPUs, summing to 37 min.", "Of these, the runs added for the analysis of the shells (methods run: r²SCAN) used 3.9 vCPU-hours.", "Of these, the runs added for the analysis of the Fermi level (methods run: r²SCAN) used 6.1 vCPU-hours.", "A calculation may also rest on runs that weren't added for it."]}}